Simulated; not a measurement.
{"formula": "NdIr2Si2", "space_group": "I4/mmm", "property": "vacancy", "of": {"defect": "Ir vacancy", "charge": 0}, "method": {"name": "r²SCAN supercell, relaxed in a fixed cell", "program": "our DFT code", "known_error": "In 25 pure metals the vacancy's energy was 0.3 eV from the measured one on average and up to 1.1 eV off; no alloy or metallic compound was checked, and of magnetic compounds only two oxides, whose O vacancies were 0.3 and 0.9 eV too high."}, "notes": ["It is in a supercell of 60 atoms that repeats every 10.2 Å.", "The 4f electrons of Nd are held in the core, so their moments are left out, and their number can't change beside a vacancy.", "In the compound the chemical potential of Ir is at most its element's, and wherever it is lower, the vacancy costs less by as much.", "The values leave out spin–orbit coupling.", "The remaining notes are on the crystal's structure and ground state.", "Nd is calculated as trivalent, with its 4f electrons held in the core, so their moment and levels are left out. Its PAW file is pslibrary's, regenerated with an added f projector that was set by agreement with VASP.", "The ground state's values with spin–orbit coupling are our DFT code's without it, plus the changes that VASP finds in r²SCAN, since our DFT code can't add it with our PAW files that hold 4f electrons in the core."], "caution": "The crystal's structure or ground state is in some doubt; see the notes after the results.", "structure": {"cell": {"a": 4.099, "c": 10.158}, "sites": [["Nd", "2a", 0, 0, 0], ["Ir", "4d", 0, 0.5, 0.25], ["Si", "4e", 0, 0, 0.3742]], "relaxed_in": "r²SCAN", "starting_structure": "a calculated one from the Materials Project"}, "values": {"formation_energy_with_its_atom_put_in_its_element_eV": 2.47, "the_same_with_no_atom_moved_eV": 2.84, "element_as": "fcc Ir (space group Fm-3m)", "change_of_net_moment_without_4f_moments_muB": 0.0}, "ground_state": {"method": "r²SCAN", "program": "our DFT code", "energy_above_hull_meV_per_atom": 0, "magnetic_order_without_4f_moments": "none"}, "notes_on_the_results": {"notes": ["Relaxing moves the nearest atoms: 4 Si by 0.16 Å inwards.", "A learned potential (PET-OMat) gave DFT its first guess, and found no other low minimum by pushing the atoms around this vacancy.", "The remaining notes are on the crystal's structure and ground state.", "Learned potentials relaxed some other structures of this formula and put them higher, and DFT didn't calculate them, so one may still be lower."]}, "run_times": {"this_property": ["The learned potential PET-OMat, relaxations of a supercell with a vacancy (59 atoms, 1 defect position): 18 s on 16 vCPUs (Intel Xeon).", "Our DFT code, r²SCAN relaxation in a fixed cell, 2 runs (16 k-points): 24 s (59 atoms, 5 steps) and 38 s (60 atoms, 4 steps) on 16 vCPUs (Intel Xeon).", "Our DFT code, r²SCAN single point, 4 runs (59 atoms): from 41 s (16 k-points) to 2.3 min (144 k-points) on 16 vCPUs (Intel Xeon), summing to 5.2 min.", "Our DFT code, r²SCAN single point, 2 runs (5 atoms): 9 s (192 k-points) and 25 s (1,728 k-points) on 4 vCPUs (Intel Xeon).", "Together these used 1.8 vCPU-hours.", "Its runs, timed or not, include those on the perfect crystal, but not any shared ones behind its element's energy."]}}